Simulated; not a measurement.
{"formula": "Ba4SbN", "space_group": "C2/c", "property": "electric field gradients and quadrupole couplings", "method": {"name": "r²SCAN+rVV10", "program": "dft", "known_error": "In our tests on 74 crystals, none a known magnet or with a U, 83 quadrupole couplings lay typically 10% from the measured ones, but small ones can be far off, and in four salts with nearly degenerate d orbitals Fe's Mössbauer splittings were mostly 1.6 to 3 times too large."}, "notes": ["Spin–orbit coupling is left out, which can move the gradients at and beside Sb. In our tests it moved some heavy elements' by next to nothing, and Bi's in Bi₂Se₃ by over half.", "The remaining notes are on the crystal's structure and ground state.", "r²SCAN+rVV10 can give a metal moments that are too large, or that the real one lacks, and can choose the wrong order."], "caution": "Some of these results are doubtful; see the notes after them.", "values": {"sites": null}, "structure": {"cell": {"a": 9.198, "b": 16.285, "c": 8.691, "beta": 121.6}, "sites": [["Ba", "8f", 0.1734, 0.219, 0.1713], ["Ba", "8f", 0.2072, 0.0454, 0.5185], ["Sb", "4e", 0, 0.8721, 0.25], ["N", "4e", 0, 0.1276, 0.25]], "relaxed_in": "r²SCAN+rVV10", "starting_structure": "a calculated one from the Alexandria database"}, "ground_state": {"method": "r²SCAN+rVV10", "program": "dft", "energy_above_hull_meV_per_atom": 131, "magnetic_order": "ferromagnetic", "kind_of_order_is_decided_in_this_method": false}, "notes_on_the_results": {"notes": ["The run for the nuclei lost most of the crystal's weak moments, so its values aren't those of the magnetic state.", "The gradients are for atoms at rest. Vzz is the tensor's principal value of largest size, in 10²¹ V/m², and η its asymmetry. C_Q is the size of eQVzz/h, for ¹²¹Sb, which has spin 5/2 and Q = −543 mb (Stone, IAEA, INDC(NDS)-0833, 2021). A site's number counts its element's sites in the structure's order. None is given as a value, since a gradient at Sb didn't settle.", "The gradient at Sb didn't settle, since its Vzz of about +3.34 changes by 1.39 on a coarser mesh of k-points.", "Vzz at other sites: Ba1 −22.7, Ba2 +10.7 (with η = 0.87, so of unsure sign), N −0.41. Vzz at Ba2 is unsure, since it changes much with the k-points.", "At another element's site that isn't called unsure, a coarser mesh of k-points may change the gradient by up to a quarter, or by 0.04 × 10²¹ V/m² where it is small.", "The remaining notes are on the crystal's structure and ground state.", "The magnetic order is undecided, since a rougher run with opposed spins, which are slight within the atomic spheres, ended near or below parallel spins and wasn't followed up."]}, "run_times": {"this_property": ["r²SCAN+rVV10 single point with electric field gradients, 2 runs (12 atoms, spin-polarised): 5.3 min (360 k-points) and 13 min (162 k-points) on 16 vCPUs."]}}